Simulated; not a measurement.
{"series": "Reduction of Ti(IV) with only water's ligands, at a net charge of q, to Ti(III), with a proton for each electron", "what_changes": "the net charge q, by protons", "about": "These values are gathered from the members' own records, and the series may have further members that aren't given here. A pair of members is compared in the methods that have both. The methods disagree on it if two put it in opposite orders, each by more than any stated margin, and it's otherwise too close to tell if one is within that margin. Signs are counted likewise. A percentage is null where the mean size is within the margin. Agreement between methods doesn't show that they're right.", "quantities": [{"quantity": "standard potential against the hydrogen electrode, in V, with 12 outer waters", "methods_and_checks": ["Single points in def2-TZVPD and SMD water, with any CCSD(T) in a local approximation (DLPNO) and near its basis limit, on B3LYP-D4's structures and vibrations of the lowest forms that a learned potential proposed, at 25 °C. Any CCSD(T) has ωB97M-V's outer waters. All methods share their arrangements, which scatter by about 6 kJ/mol a solute, so small differences between members may be chance. Against 76 potentials that were measured, or follow from measured constants, ωB97M-V's values with 12 outer waters were 0.20 V off on average (34% of their mean size), with a mean error of +0.12. The other methods' average misses were: PBE0-D3(BJ) 0.19, r²SCAN-D4 0.31, CCSD(T) 0.08 (on 12). Between like-charged cases that differ only in the ion or the ligand, the 104 changes were off by 35% of their measured mean size, and 96% of the 83 of 0.2 V or more had the right sign. Within one oxidation state, the 46 changes were off by 14% of their measured mean size, and 100% of the 35 of 0.2 V or more had the right sign. The check of ωB97M-V, whose marks were 0.3 V, 50% and 85%, was passed."], "members": [{"member": "q = +3", "note": "[Ti(OH)(H₂O)₅]³⁺ + H⁺ + e⁻ ⇌ [Ti(H₂O)₆]³⁺.", "ωB97M-V": 0.51, "PBE0-D3(BJ)": 0.35, "r²SCAN-D4": -0.25}, {"member": "q = +2", "note": "[TiO(H₂O)₅]²⁺ + H⁺ + e⁻ ⇌ [Ti(OH)(H₂O)₅]²⁺.", "ωB97M-V": 0.33, "PBE0-D3(BJ)": 0.16, "r²SCAN-D4": -0.3}, {"member": "q = +1", "note": "[Ti(OH)₃(H₂O)₃]⁺ + H⁺ + e⁻ ⇌ [Ti(OH)₂(H₂O)₄]⁺.", "ωB97M-V": 0.07, "PBE0-D3(BJ)": -0.06, "r²SCAN-D4": -0.6}, {"member": "q = 0", "note": "[Ti(OH)₄(H₂O)₂] + H⁺ + e⁻ ⇌ [Ti(OH)₃(H₂O)₃].", "ωB97M-V": 0.03, "PBE0-D3(BJ)": -0.1, "r²SCAN-D4": -0.63}, {"member": "q = −1", "note": "[TiO(OH)₃]⁻ + 2 H₂O + H⁺ + e⁻ ⇌ [Ti(OH)₄(H₂O)₂]⁻.", "ωB97M-V": -0.32, "PBE0-D3(BJ)": -0.69, "r²SCAN-D4": -1.0}], "agreement": {"margin": 0.05, "all methods": {"on_each_member's_sign": {"agree": 1, "disagree": 3, "too_close_to_tell": 1}, "on_each_pair's_order": {"agree": 8, "disagree": 0, "too_close_to_tell": 2}}, "PBE0-D3(BJ) against ωB97M-V": {"on_each_member's_sign": {"agree": 3, "disagree": 1, "too_close_to_tell": 1}, "on_each_pair's_order": {"agree": 9, "disagree": 0, "too_close_to_tell": 1}, "mean_difference": -0.192, "mean_absolute_difference_as_percent_of_the_mean_size": 76.2, "mean_absolute_difference_in_changes_between_members_as_percent_of_their_mean_size": 26.5}, "r²SCAN-D4 against ωB97M-V": {"on_each_member's_sign": {"agree": 1, "disagree": 3, "too_close_to_tell": 1}, "on_each_pair's_order": {"agree": 8, "disagree": 0, "too_close_to_tell": 2}, "mean_difference": -0.68, "mean_absolute_difference_as_percent_of_the_mean_size": 269.8, "mean_absolute_difference_in_changes_between_members_as_percent_of_their_mean_size": 14.3}}}, {"quantity": "standard potential against the hydrogen electrode, in V, with no outer waters", "methods_and_checks": ["Single points in def2-TZVPD and SMD water, with any CCSD(T) in a local approximation (DLPNO) and near its basis limit, on B3LYP-D4's structures and vibrations of the lowest forms that a learned potential proposed, at 25 °C. Each species' form was chosen by ωB97M-V, allowing for outer waters, and so needn't be its lowest without them, or in another method. Against 76 potentials that were measured, or follow from measured constants, ωB97M-V's values with no outer waters were 0.47 V off on average (83% of their mean size), with a mean error of +0.43. The other methods' average misses were: PBE0-D3(BJ) 0.36, r²SCAN-D4 0.27, LC-ωPBE-D3(BJ) 0.44, CCSD(T) 0.29 (on 12). Between like-charged cases that differ only in the ion or the ligand, the 104 changes were off by 29% of their measured mean size, and 99% of the 83 of 0.2 V or more had the right sign. Within one oxidation state, the 46 changes were off by 18% of their measured mean size, and 100% of the 35 of 0.2 V or more had the right sign. The check of ωB97M-V, whose marks were 0.3 V, 50% and 85%, was missed."], "members": [{"member": "q = +3", "note": "[Ti(OH)(H₂O)₅]³⁺ + H⁺ + e⁻ ⇌ [Ti(H₂O)₆]³⁺.", "ωB97M-V": 1.02, "PBE0-D3(BJ)": 0.88, "r²SCAN-D4": 0.31, "LC-ωPBE-D3(BJ)": 1.11}, {"member": "q = +2", "note": "[TiO(H₂O)₅]²⁺ + H⁺ + e⁻ ⇌ [Ti(OH)(H₂O)₅]²⁺.", "ωB97M-V": 0.37, "PBE0-D3(BJ)": 0.28, "r²SCAN-D4": -0.17, "LC-ωPBE-D3(BJ)": 0.41}, {"member": "q = +1", "note": "[Ti(OH)₃(H₂O)₃]⁺ + H⁺ + e⁻ ⇌ [Ti(OH)₂(H₂O)₄]⁺.", "ωB97M-V": -0.05, "PBE0-D3(BJ)": -0.21, "r²SCAN-D4": -0.71, "LC-ωPBE-D3(BJ)": 0.03}, {"member": "q = 0", "note": "[Ti(OH)₄(H₂O)₂] + H⁺ + e⁻ ⇌ [Ti(OH)₃(H₂O)₃].", "ωB97M-V": -0.33, "PBE0-D3(BJ)": -0.5, "r²SCAN-D4": -1.01, "LC-ωPBE-D3(BJ)": -0.25}, {"member": "q = −1", "note": "[TiO(OH)₃]⁻ + H₂O + H⁺ + e⁻ ⇌ [Ti(OH)₄(H₂O)]⁻.", "ωB97M-V": -0.77, "PBE0-D3(BJ)": -0.96, "r²SCAN-D4": -1.35, "LC-ωPBE-D3(BJ)": -0.77}], "agreement": {"margin": 0.05, "all methods": {"on_each_member's_sign": {"agree": 3, "disagree": 1, "too_close_to_tell": 1}, "on_each_pair's_order": {"agree": 10, "disagree": 0}}, "PBE0-D3(BJ) against ωB97M-V": {"on_each_member's_sign": {"agree": 4, "disagree": 0, "too_close_to_tell": 1}, "on_each_pair's_order": {"agree": 10, "disagree": 0}, "mean_difference": -0.15, "mean_absolute_difference_as_percent_of_the_mean_size": 29.5, "mean_absolute_difference_in_changes_between_members_as_percent_of_their_mean_size": 5.4}, "r²SCAN-D4 against ωB97M-V": {"on_each_member's_sign": {"agree": 3, "disagree": 1, "too_close_to_tell": 1}, "on_each_pair's_order": {"agree": 10, "disagree": 0}, "mean_difference": -0.634, "mean_absolute_difference_as_percent_of_the_mean_size": 124.8, "mean_absolute_difference_in_changes_between_members_as_percent_of_their_mean_size": 10.3}, "LC-ωPBE-D3(BJ) against ωB97M-V": {"on_each_member's_sign": {"agree": 4, "disagree": 0, "too_close_to_tell": 1}, "on_each_pair's_order": {"agree": 10, "disagree": 0}, "mean_difference": 0.058, "mean_absolute_difference_as_percent_of_the_mean_size": 11.4, "mean_absolute_difference_in_changes_between_members_as_percent_of_their_mean_size": 5.1}}}]}